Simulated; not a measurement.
{"formula": "CoCl2", "space_group": "R-3m", "property": "relaxed structure and ground state", "method": {"name": "r²SCAN0", "program": "dft", "in_general": "The crystal is relaxed with density functional theory in a plane-wave PAW code, using r²SCAN0, a hybrid of r²SCAN with a quarter of exact exchange, with spin. DFT starts from a learned potential's guess (PET-MAD or PET-OMat) where that lies near the starting structure, and from the starting structure too where the guess goes far. A few collinear magnetic orders are tried wherever a moment survives, and the relaxation keeps the starting symmetry unless such an order lowers it. All this is at 0 K, for perfectly ordered crystals, without zero-point energy, spin–orbit coupling, a Hubbard U or long-range dispersion forces. Here r²SCAN relaxes each crystal first and searches its magnetic orders. r²SCAN0 then relaxes it again on a coarser k-mesh, and its energy is corrected to the usual mesh by the change that r²SCAN shows between the two. In HSE06, where we tested it, that leaves an error of about 2 meV per atom in an insulator, and up to 20 in a metal. Where both functionals give a crystal no moments and a gap of over 0.15 eV, and r²SCAN shows that the coarser mesh displaces its structure, that is corrected in the same way.", "caveats": ["The hcp Co that was compared keeps the crystal's symmetry. In our tests in HSE06, a state of its d orbitals with lower symmetry lay up to 0.11 eV per atom below that, though still above fcc Co."]}, "notes": ["The hcp Co that was compared keeps the crystal's symmetry. In our tests in HSE06, a state of its d orbitals with lower symmetry lay up to 0.11 eV per atom below that, though still above fcc Co."], "values": {"volume_Å3_per_atom": 22.09, "density_g_per_cm3": 3.25, "formation_energy_eV_per_atom": -1.546, "band_gap_eV": 5.8, "least_direct_gap_eV": 5.82, "magnetic_order": "antiferromagnetic", "net_spin_moment_μB_per_formula_unit": 0.0, "largest_atomic_spin_moment_μB": 2.73}, "structure": {"cell": {"a": 3.572, "c": 17.996}, "sites": [["Co", "3a", 0, 0, 0], ["Cl", "6c", 0, 0, 0.2599]], "relaxed_in": "r²SCAN0", "starting_structure": "a measured one from the Crystallography Open Database", "before_relaxation": {"space_group": "R-3m", "cell": {"a": 3.543, "c": 17.431}, "sites": [["Co", "3a", 0, 0, 0], ["Cl", "6c", 0, 0, 0.25]]}}, "measured": ["Measured at an unlisted temperature: a = 3.543 Å and c = 17.431 Å (Zeitschrift für Kristallographie 88, 136, 1934; COD 1011293). Cells that old were often given in kX units, and so may be 0.2% too short. The relaxed volume is 4.9% larger. In the measured cell, the relaxed fractional coordinates put every atom within 0.18 Å of its measured place. One Co atom's 6 nearest Cl in the measured crystal lie at a mean of 2.51 Å, and in the relaxed one the same atoms lie at a mean of 2.45 Å. Either the calculation or the measurement may be at fault, since published coordinates are often much less sure than the cell."], "notes_on_the_results": {"notes": ["Relaxed CoCl₂: space group R-3m, 3 atoms in the primitive cell, 22.09 Å³ per atom, 3.25 g/cm³", "Neighbours: Co has 6 Cl at 2.45 Å [CoCl₆ octahedron, angles 86 to 94°]. Cl has 3 Co at 2.45 Å. The shortest Co–Co distance is 3.57 Å.", "The strongest bonds, judged by their lengths, form layers, and the shortest contact between those is Cl–Cl at 3.94 Å.", "DFT ends in this structure both from the starting structure and from a learned potential's guess. Those two relaxations were in r²SCAN, from whose result r²SCAN0 went on.", "Formation energy: −1.546 eV per atom, from hcp Co (space group P6_3/mmc, antiferromagnetic in the lowest state that our search found in r²SCAN0, unlike the real metal) and Cl₂ molecules.", "Magnetism: undecided, since r²SCAN0 can't rank its best parallel and opposed orders. The results here are for the one that is antiferromagnetic, with no net moment. Spins are parallel out to 6.19 Å, and opposed in all of the Co–Co pairs at 6.34 Å and in none at 7.14 Å. The spins form alternating (001) layers, 6.0 Å apart. The moments within atomic spheres, whose radii are about 0.4 of each atom's shortest bond and so grow with it, are Co ±2.73, Cl ±0.10 μB. r²SCAN searched the magnetic orders from ten collinear starts, and its best with opposed spins was then relaxed in r²SCAN0, as were parallel spins. In r²SCAN0 it lies 0.2 meV per Co below them, which is too little to rank them. The order that can't be ranked against this one has a net moment. In r²SCAN itself, the best order with opposed spins lies 0.9 meV per Co below parallel spins.", "r²SCAN had relaxed the crystal to 21.71 Å³ per atom.", "Band gap (r²SCAN0): 5.80 eV, indirect. The least direct gap is 5.82 eV. That is in the zone of the magnetic cell, which is twice as large as the crystal's primitive cell and folds its bands. On this structure r²SCAN's gap is 1.59 eV, and its least direct gap is 1.66 eV."]}, "run_times": {"this_calculation": ["r²SCAN single point, 19 runs: from 2 s (3 atoms, 108 k-points, light settings) to 29 s (12 atoms, 32 k-points, spin-polarised, light settings) on 4 vCPUs (Intel Xeon), summing to 3.5 min.", "r²SCAN relaxation, 4 runs (3 atoms, spin-polarised): from 8 s (196 k-points, 2 steps) to 36 s (196 k-points, 11 steps) on 4 vCPUs (Intel Xeon), summing to 83 s.", "r²SCAN relaxation (6 atoms, 392 k-points, spin-polarised, 6 steps): 22 s on 16 vCPUs (Intel Xeon).", "r²SCAN0 single point, 4 runs (spin-polarised): from 12 s (3 atoms, 98 k-points) to 81 s (6 atoms, 49 k-points) on 16 vCPUs (Intel Xeon), summing to 2.5 min.", "PBEsol+U single point, 4 runs (spin-polarised): from 2 s to 3 s (both of those: 6 atoms, 16 k-points) on 4 vCPUs (Intel Xeon), summing to 9 s.", "PBEsol+U search for the lowest filling of the orbitals, 2 runs (spin-polarised, light settings): 4 s (3 atoms, 32 k-points) and 5 s (6 atoms, 16 k-points) on 4 vCPUs (Intel Xeon).", "r²SCAN0 relaxation, 2 runs (spin-polarised, 5 steps): 2.6 min (3 atoms, 98 k-points) and 4.0 min (6 atoms, 49 k-points) on 16 vCPUs (Intel Xeon).", "r²SCAN single point with band energies, 2 runs (6 atoms, 432 k-points, spin-polarised): 19 s (bands at 60 k-points) and 28 s (bands at 21 k-points) on 4 vCPUs (Intel Xeon).", "r²SCAN0 single point with band energies (6 atoms, 64 k-points, bands at 4 k-points, spin-polarised): 36 s on 16 vCPUs (Intel Xeon).", "Together these used 3.1 vCPU-hours."]}}